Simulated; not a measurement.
{"formula": "SrHfO3", "space_group": "Cmcm", "property": "phonon spectrum", "method": {"name": "harmonic phonons by finite displacements in r²SCAN", "program": "Our DFT code for the forces and phonopy 4.13 for the interpolation, with our own scripts for the force constants and sums", "known_error": "In our tests of r²SCAN, 11 of 136 crystals with a measured structure had an imaginary mode, and in 7 crystals whose lowest mode was at 20i to 73i cm⁻¹, VASP's lay within 9 cm⁻¹ of it."}, "notes": ["The force constants are from frozen waves at 6 distinct wavevectors, on a superlattice that is at least 11 Å across.", "The LO–TO splitting is from Born charges and ε∞ found by perturbation theory in our DFT code with r²SCAN.", "The zone's boundary is listed only where a wave doubles the cell.", "The dispersion's lines are in the reciprocal axes of the conventional cell, and run from Γ up to the wave that doubles the primitive cell. A point with * is interpolated, which is least sure for the lowest branches, and can make a real mode imaginary. At ζ = 0 the longitudinal modes have their shift for that direction.", "A negative frequency is an imaginary one.", "Wavevectors q are in the reciprocal axes of the conventional cell.", "The values leave out spin–orbit coupling.", "The remaining notes are on the crystal's structure and ground state.", "The gap in r²SCAN is typically 20 to 30% too narrow, by our tests."], "caution": "Some of these results are doubtful; see the notes after them.", "values": {"has_imaginary_modes": true, "most_imaginary_frequency_cm-1": -77, "most_imaginary_at": "Γ", "highest_frequency_cm-1": 824, "optical_frequencies_at_gamma_cm-1": [-77, 81, 82, 84, 92, 92, 101, 102, 105, 112, 115, 123, 124, 127, 131, 135, 156, 167, 168, 175, 195, 198, 199, 207, 214, 215, 224, 230, 234, 244, 244, 255, 291, 293, 295, 300, 304, 317, 328, 352, 399, 409, 410, 431, 444, 510, 519, 529, 532, 544, 549, 592, 597, 600, 757, 796, 824], "frequencies_at_zone_boundary_cm-1": {"q = (1, 0, 0)": [31, 58, 72, 84, 85, 94, 94, 99, 99, 102, 102, 108, 110, 110, 111, 111, 113, 153, 156, 164, 171, 175, 180, 198, 200, 200, 218, 218, 257, 257, 261, 268, 274, 286, 287, 292, 301, 317, 321, 327, 329, 346, 350, 350, 422, 428, 442, 454, 500, 518, 520, 529, 531, 535, 597, 603, 744, 765, 791, 803], "q = (0, 0, 1/2)": [57, 57, 62, 62, 83, 83, 90, 90, 94, 94, 113, 113, 114, 114, 121, 121, 151, 151, 155, 155, 155, 155, 174, 174, 206, 206, 212, 212, 213, 213, 251, 251, 260, 260, 272, 272, 275, 275, 287, 287, 376, 376, 390, 390, 420, 420, 429, 429, 523, 523, 543, 543, 568, 568, 597, 597, 738, 738, 810, 810], "q = (1/2, 1/2, 1/2)": [70, 70, 77, 77, 85, 85, 88, 88, 98, 98, 105, 105, 120, 120, 136, 136, 155, 155, 175, 175, 176, 176, 185, 185, 190, 190, 201, 201, 221, 221, 232, 232, 261, 261, 264, 264, 329, 329, 342, 342, 351, 351, 365, 365, 419, 419, 437, 437, 561, 561, 562, 562, 572, 572, 573, 573, 776, 776, 776, 776], "q = (1/2, 1/2, 0)": [72, 74, 77, 79, 81, 87, 89, 93, 96, 97, 112, 114, 121, 125, 130, 135, 135, 146, 153, 155, 160, 167, 191, 191, 192, 197, 209, 215, 237, 238, 246, 260, 260, 272, 276, 280, 290, 295, 307, 320, 360, 361, 369, 384, 410, 418, 440, 445, 529, 529, 559, 560, 570, 571, 583, 584, 757, 757, 794, 794], "q = (1, 0, 1/2)": [77, 77, 79, 79, 94, 94, 96, 96, 102, 102, 106, 106, 109, 109, 112, 112, 144, 144, 162, 162, 164, 164, 185, 185, 213, 213, 222, 222, 245, 245, 270, 270, 295, 295, 295, 295, 303, 303, 310, 310, 337, 337, 352, 352, 424, 424, 447, 447, 510, 510, 528, 528, 577, 577, 582, 582, 768, 768, 784, 784]}, "dispersion_cm-1": {"(ζ, 0, 0)": {"ζ = 0": [-77, 0, 0, 0, 81, 85, 88, 92, 92, 101, 102, 105, 112, 123, 124, 127, 131, 134, 135, 156, 167, 168, 194, 195, 198, 199, 207, 215, 219, 224, 234, 241, 244, 244, 291, 293, 295, 300, 304, 317, 326, 352, 399, 401, 409, 410, 431, 444, 510, 519, 532, 544, 549, 592, 597, 600, 703, 757, 796, 824], "ζ = 1/2*": [-56, 61, 67, 87, 90, 90, 97, 99, 106, 106, 110, 111, 115, 115, 118, 121, 121, 146, 153, 155, 169, 172, 173, 192, 193, 208, 216, 230, 232, 235, 242, 263, 266, 282, 288, 289, 297, 299, 312, 320, 324, 329, 389, 390, 414, 416, 440, 441, 524, 533, 540, 554, 564, 569, 578, 606, 736, 773, 786, 818], "ζ = 1": [31, 58, 72, 84, 85, 94, 94, 99, 99, 102, 102, 108, 110, 110, 111, 111, 113, 153, 156, 164, 171, 175, 180, 198, 200, 200, 218, 218, 257, 257, 261, 268, 274, 286, 287, 292, 301, 317, 321, 327, 329, 346, 350, 350, 422, 428, 442, 454, 500, 518, 520, 529, 531, 535, 597, 603, 744, 765, 791, 803]}, "(0, ζ, 0)": {"ζ = 0": [-77, 0, 0, 0, 82, 85, 92, 92, 92, 101, 102, 105, 112, 115, 123, 124, 127, 131, 142, 156, 168, 168, 175, 195, 198, 199, 211, 214, 224, 226, 230, 244, 244, 255, 291, 292, 293, 295, 304, 317, 328, 352, 399, 399, 409, 410, 442, 444, 510, 519, 529, 532, 544, 592, 597, 600, 722, 757, 796, 824], "ζ = 1/2*": [51, 60, 67, 83, 87, 88, 92, 97, 104, 105, 107, 107, 108, 119, 120, 120, 136, 139, 156, 160, 166, 167, 171, 177, 196, 210, 218, 222, 243, 248, 254, 254, 255, 260, 262, 267, 290, 313, 314, 323, 333, 346, 377, 392, 412, 418, 439, 450, 506, 521, 524, 536, 563, 573, 574, 596, 745, 766, 777, 807], "ζ = 1": [31, 58, 72, 84, 85, 94, 94, 99, 99, 102, 102, 108, 110, 110, 111, 111, 113, 153, 156, 164, 171, 175, 180, 198, 200, 200, 218, 218, 257, 257, 261, 268, 274, 286, 287, 292, 301, 317, 321, 327, 329, 346, 350, 350, 422, 428, 442, 454, 500, 518, 520, 529, 531, 535, 597, 603, 744, 765, 791, 803]}, "(0, 0, ζ)": {"ζ = 0": [-77, 0, 0, 0, 81, 82, 90, 92, 92, 101, 103, 105, 112, 115, 123, 127, 131, 135, 138, 156, 167, 168, 175, 198, 198, 207, 214, 215, 215, 230, 234, 244, 244, 255, 273, 291, 295, 300, 304, 317, 328, 352, 399, 405, 409, 410, 431, 444, 510, 519, 529, 536, 549, 592, 597, 600, 715, 757, 796, 824], "ζ = 1/4*": [-40, 34, 35, 59, 81, 85, 85, 86, 95, 99, 102, 108, 114, 120, 122, 130, 136, 139, 145, 155, 160, 164, 171, 201, 202, 204, 208, 213, 214, 226, 240, 245, 251, 257, 270, 274, 288, 295, 296, 299, 350, 369, 393, 404, 411, 416, 429, 440, 517, 528, 534, 538, 547, 589, 596, 599, 722, 752, 799, 820], "ζ = 1/2": [57, 57, 62, 62, 83, 83, 90, 90, 94, 94, 113, 113, 114, 114, 121, 121, 151, 151, 155, 155, 155, 155, 174, 174, 206, 206, 212, 212, 213, 213, 251, 251, 260, 260, 272, 272, 275, 275, 287, 287, 376, 376, 390, 390, 420, 420, 429, 429, 523, 523, 543, 543, 568, 568, 597, 597, 738, 738, 810, 810]}}, "density_of_states": {"bin_width_cm-1": 50, "percent_of_modes": [1, 14, 16, 11, 10, 10, 7, 5, 7, 0, 6, 7, 0, 0, 1, 4, 1], "percent_imaginary": 0.3}, "mean_frequency_cm-1": null, "zero_point_energy_meV_per_atom": null, "vibrational_entropy_J_per_K_mol_atoms": null, "isochoric_heat_capacity_J_per_K_mol_atoms": null}, "structure": {"cell": {"a": 8.13, "b": 8.225, "c": 8.183}, "sites": [["Sr", "4c", 0, 0.0065, 0.25], ["Sr", "4c", 0, 0.51, 0.25], ["Hf", "8d", 0.25, 0.25, 0], ["O", "8e", 0.2143, 0, 0], ["O", "8f", 0, 0.2832, 0.0434], ["O", "8g", 0.2053, 0.746, 0.25]], "relaxed_in": "r²SCAN", "starting_structure": "a calculated one from the Materials Project"}, "ground_state": {"method": "r²SCAN", "program": "our DFT code", "energy_above_hull_meV_per_atom": 0, "magnetic_order": "none"}, "notes_on_the_results": {"notes": ["There are imaginary modes at 1 of the 6 wavevectors that were calculated. The lowest calculated mode is 77i cm⁻¹ at Γ. It has 79% of its kinetic energy on O and 21% on Sr. O moves furthest. So the crystal would distort at 0 K, unless zero-point motion prevents it. Heat can make such a structure stable, which harmonic phonons can't show.", "The optical frequencies at Γ are without the shift of the longitudinal modes, which takes none above the highest.", "The sums over the modes don't count as values, since they need every mode to be real. With every imaginary mode, which is 0.3% of all, taken as a real one of the same size, the sums over the zone give a mean frequency of 295 cm⁻¹, a zero-point energy of 54.8 meV per atom, and at 298 K an entropy of 24.8 and a heat capacity of 20.5 J/(K·mol of atoms). The lowest gap in the spectrum runs from 454 to 500 cm⁻¹."]}, "run_times": {"this_property": ["Our DFT code, r²SCAN single point, 23 runs (20 atoms, 32 k-points): 14 to 27 s each on 4 vCPUs (AMD EPYC), summing to 7.4 min.", "Our DFT code, r²SCAN single point, 60 runs (40 atoms, 16 k-points): 9 to 21 s each on 16 vCPUs (AMD EPYC), summing to 16 min.", "Our DFT code, r²SCAN DFPT permittivity and Born charges with their ground state (20 atoms, 32 k-points, further k-points of its own for the field's response): 15 s on 16 vCPUs (AMD EPYC).", "phonopy, phonon spectrum and thermal properties from given force constants (20 atoms): 4 s on 4 vCPUs (AMD EPYC).", "phonopy, phonon density of states from given force constants (20 atoms): 2 s on 4 vCPUs (AMD EPYC).", "phonopy, phonon dispersion from given force constants (20 atoms): 2 s on 4 vCPUs (AMD EPYC).", "Together these used 4.9 vCPU-hours."]}}